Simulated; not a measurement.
{"formula": "YMnGa4", "space_group": "Pmma", "property": "electric field gradients and quadrupole couplings", "method": {"name": "r²SCAN", "program": "dft", "known_error": "In our tests on 74 crystals, none a known magnet or with a U, 83 quadrupole couplings lay typically 10% from the measured ones, but small ones can be far off, and in four salts with nearly degenerate d orbitals Fe's Mössbauer splittings were mostly 1.6 to 3 times too large."}, "notes": ["The gradients are for atoms at rest. Vzz is the tensor's principal value of largest size. A coupling is the size of eQVzz/h, for the isotope's tabulated quadrupole moment Q (Stone, IAEA, INDC(NDS)-0833, 2021). A site's number counts its element's sites in the structure's order.", "The gradients are those of the magnetic state, whose order, uneven filling of the orbitals or slight distortion can give a site a gradient or an asymmetry that the structure's symmetry forbids. Where it makes a site's atoms differ, the largest is given. An NQR line leaves out the hyperfine field of that order, which would split it.", "The remaining notes are on the crystal's structure and ground state.", "r²SCAN can give a metal moments that are too large, or that the real one lacks, and can choose the wrong order."], "caution": "Some of these results are doubtful; see the notes after them.", "values": {"sites": {"Y": {"Vzz_1e21_V_per_m2": 3.91, "asymmetry": 0.06}, "Mn": {"Vzz_1e21_V_per_m2": -1.59, "asymmetry": 0.03, "isotope": "55Mn", "quadrupole_coupling_size_MHz": 12.7, "highest_NQR_line_MHz": 3.82}, "Ga1": {"Vzz_1e21_V_per_m2": -12.2, "asymmetry": 0.42, "Vzz_axis": "towards a neighbouring Mn", "isotope": "69Ga", "quadrupole_coupling_size_MHz": 50.3, "highest_NQR_line_MHz": 25.9}, "Ga2": {"Vzz_1e21_V_per_m2": 7.93, "asymmetry": 0.28, "Vzz_axis": "along a", "isotope": "69Ga", "quadrupole_coupling_size_MHz": 32.8, "highest_NQR_line_MHz": 16.6}, "Ga3": {"Vzz_1e21_V_per_m2": 6.39, "asymmetry": 0.91, "Vzz_axis": "at 90° to its shortest bond (to Mn)", "isotope": "69Ga", "quadrupole_coupling_size_MHz": 26.4, "highest_NQR_line_MHz": 14.9}}}, "structure": {"cell": {"a": 7.676, "b": 4.01, "c": 6.876}, "sites": [["Y", "2e", 0.25, 0, 0.3645], ["Mn", "2e", 0.25, 0, 0.7984], ["Ga", "2a", 0, 0, 0], ["Ga", "2f", 0.25, 0.5, 0.0449], ["Ga", "4j", 0.0669, 0.5, 0.6751]], "relaxed_in": "r²SCAN", "starting_structure": "a guess, made by putting other elements into a known structure and scaling its cell"}, "ground_state": {"method": "r²SCAN", "program": "dft", "energy_above_hull_meV_per_atom": 100, "magnetic_order": "antiferromagnetic"}, "notes_on_the_results": {"notes": ["By Löwdin's projections, Ga1's p orbital along the axis of Vzz holds 0.84 electrons, and the two across it 0.66 each on average; Ga2's p orbital along the axis of Vzz holds 0.59 electrons, and the two across it 0.77 each on average; Ga3's p orbital along the axis of Vzz holds 0.67 electrons, and the two across it 0.81 each on average. These counts move charge from anions to cations, so they compare only between sites with like neighbours, and to about 0.03 electron. In our tests an imbalance of under 0.2 electron followed the gradient poorly.", "At Y and Mn, a coarser mesh of k-points may change the gradient by up to a quarter, or by 0.04 × 10²¹ V/m² where it is small.", "Where the asymmetry is near 1, Vzz's sign and axis say little.", "The remaining notes are on the crystal's structure and ground state.", "Another structure of this formula, one built by analogy with a form of YNiGa₄, in space group Cmcm, lies 24 meV per atom below the crystal."]}, "run_times": {"this_property": ["r²SCAN single point with electric field gradients, 2 runs (12 atoms, spin-polarised): 81 s (450 k-points) and 2.3 min (896 k-points) on 16 vCPUs (Intel Xeon).", "r²SCAN single point (12 atoms, 450 k-points, spin-polarised): 93 s on 16 vCPUs (Intel Xeon).", "Together these used 83 vCPU-minutes."]}}